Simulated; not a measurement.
{"formula": "AgMgF6", "space_group": "P-31c", "property": "orbital make-up of the electronic states", "method": {"name": "r²SCAN, with Löwdin's projections of the states", "program": "our DFT code", "known_error": "In our tests on 61 crystals, our DFT code and VASP agreed within 0.05 eV on a centre and 1 point on a share nine times in ten, but another choice of orbitals often changes a share by 10 to 60% of itself, and typically moves a centre by 0.1 eV, or by 0.3 for an early metal's d and 0.7 for a metal's p."}, "notes": ["Our DFT code projects the states on free atoms' orbitals, made orthogonal by Löwdin's method, and our own script averages over energy, so counts and shares are approximate.", "A shell's centre is the mean energy of the middle 80% of its filled states, over all its element's atoms, and its marks are the means around their 10% and 90% points. Its count includes its share of the bonds, so a formally empty shell has one too.", "What a shell has below the lowest energy that is counted, as in the 2s bands of N, O and F, is left out, so its count can be short.", "Energies are from the valence-band top, and states are counted down to −12 eV. A shell may have gaps between its marks, so its centre is a mean and needn't be a level. Weight in a distant band can pull a mark far out, and the centre too.", "The shares of the highest filled and the lowest empty state are means over any states that are degenerate with them. Those within 0.3 eV can differ, since a flatter band nearby can outweigh that state.", "The rest of the states lies in shells that aren't named, such as most elements' outer s, or in no orbital, as between the atoms. Most metals' empty p shells aren't projected on, so their neighbours' counts and shares take in part of that weight.", "The remaining notes are on the crystal's structure and ground state.", "r²SCAN can choose the wrong magnetic order, or give one to a crystal that really has none."], "caution": "The crystal's structure or ground state is in some doubt; see the notes after the results.", "values": {"filled_shells": {"Ag 4d": {"electrons_per_atom": 8.6, "centre_eV": -4.79, "lower_mark_eV": -6.7, "upper_mark_eV": -1.3}, "F 2p": {"electrons_per_atom": 5.6, "centre_eV": -2.46, "lower_mark_eV": -5.1, "upper_mark_eV": -1.0}}, "shares_within_0.3_eV_of_the_valence_band_top_percent": {"F 2p": 64, "Ag 4d": 34, "the rest": 2}, "shares_within_0.3_eV_of_the_conduction_band_bottom_percent": {"F 2p": 58, "Ag 4d": 39, "the rest": 3}, "shares_of_the_highest_filled_state_percent": {"F 2p": 66, "Ag 4d": 32, "the rest": 2}, "shares_of_the_lowest_empty_state_percent": {"F 2p": 58, "Ag 4d": 39, "the rest": 3}}, "structure": {"cell": {"a": 4.903, "c": 9.341}, "sites": [["Ag", "2b", 0, 0, 0], ["Mg", "2c", "1/3", "2/3", 0.25], ["F", "12i", 0.0088, 0.3315, 0.1244]], "relaxed_in": "r²SCAN", "starting_structure": "a calculated one from the Alexandria database"}, "ground_state": {"method": "r²SCAN", "program": "our DFT code", "energy_above_hull_meV_per_atom": 40, "magnetic_order": "antiferromagnetic", "kind_of_order_is_decided_in_this_method": false}, "notes_on_the_results": {"notes": ["The remaining notes are on the crystal's structure and ground state.", "The magnetic order is undecided, since the lowest states are too close to rank with confidence.", "The gap depends on the order: in r²SCAN and on the same k-points, another state, with a net moment of 1.0 μB per formula unit, has a gap that is 0.14 eV narrower.", "A distortion to a lower symmetry strains the crystal by up to 1.4% and shifts atoms by up to 0.09 Å, which is averaged out in the structure that is given.", "Without a U, the gap in r²SCAN of a compound with moments on an open d shell can be several times too narrow."]}, "run_times": {"this_property": ["Our DFT code, r²SCAN single point with density of states (16 atoms, 147 k-points, 1,014-point k-mesh for the density of states, spin-polarised): 86 s on 16 vCPUs (AMD EPYC)."]}}